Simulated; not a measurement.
{"formula": "Rb2Li2GeO4", "space_group": "P-1", "property": "effective masses", "method": {"name": "r²SCAN without spin–orbit coupling or phonons, as the bare bands' conductivity masses, averaged over each edge's carriers at 300 K", "program": "The DFT code and BoltzTraP2 26.3.1", "known_error": "We have no test on bands as narrow as its holes', whose masses depend strongly on the functional, and whose real carriers often hop as small polarons, while in our tests the electrons' masses of 12 semiconductors were 8% off HSE06's."}, "notes": ["A carrier's mass is the harmonic mean over directions.", "The distance to the next band is the least at one k-point, among the states within 0.1 eV of the edge.", "Values are capped at 50 mₑ. A heavier mass is only rough, and the interpolation's noise can make it far too light.", "Coordinates of k are in the reciprocal axes of the conventional cell.", "The remaining notes are on the crystal's structure and ground state.", "The gap in r²SCAN is typically 20 to 30% too narrow, by our tests."], "structure": {"cell": {"a": 5.596, "b": 5.727, "c": 8.802, "alpha": 83.55, "beta": 74.19, "gamma": 85.35}, "sites": [["Rb", "2i", 0.0275, 0.1505, 0.2695], ["Rb", "2i", 0.2867, 0.7236, 0.0217], ["Li", "2i", 0.195, 0.5898, 0.4203], ["Li", "2i", 0.4273, 0.1836, 0.4392], ["Ge", "2i", 0.3556, 0.3148, 0.7235], ["O", "2i", 0.1327, 0.3595, 0.6103], ["O", "2i", 0.2285, 0.2015, 0.9179], ["O", "2i", 0.401, 0.8673, 0.3916], ["O", "2i", 0.4874, 0.4284, 0.2779]], "relaxed_in": "r²SCAN", "starting_structure": "a calculated one from the Materials Project"}, "values": {"electron_mass_mₑ": 0.45, "electron_masses_by_direction_mₑ": {"at 18° from c": 0.42, "at 24° from the normal to the bc plane": 0.44, "at 21° from [1−10]": 0.47}, "electron_density_of_states_mass_mₑ": 0.44, "effective_density_of_conduction_states_at_300_K_per_cm3": 7.3e+18, "conduction_bottom_at": "Γ", "distance_to_the_next_conduction_band_eV": 1.85, "hole_mass_mₑ": 5.6, "hole_masses_by_direction_mₑ": {"at 22° from [11−1]": 2.7, "at 10° from [1−11]": 6.5, "at 25° from [011]": "over 50"}, "hole_density_of_states_mass_mₑ": 8.2, "effective_density_of_valence_states_at_300_K_per_cm3": 5.9e+20, "valence_top_at": "zone-boundary point k = (0, 0, 0.5)", "distance_to_the_next_valence_band_eV": 0.01}, "ground_state": {"method": "r²SCAN", "program": "dft", "energy_above_hull_meV_per_atom": 0, "magnetic_order": "none"}, "notes_on_the_results": {"notes": ["Holes, whose edge lies at the zone-boundary point k = (0, 0, 0.5): 2.71 mₑ at 22° from [11−1], 6.48 at 10° from [1−11] and 80 at 25° from [011], with a harmonic mean of 5.60. Their density-of-states mass, with all bands and valleys, is 8.17 mₑ. At the edge's own wavevector, the next band lies 0.12 eV lower. Among the states within 0.1 eV of the edge, that vertical distance falls to about 0.01 eV."]}, "run_times": {"this_property": ["r²SCAN single point with band energies, 5 runs (18 atoms, 36 k-points): from 12 s (bands at 186 k-points) to 23 s (bands at 320 k-points) on 16 vCPUs (AMD EPYC), summing to 79 s.", "BoltzTraP2, band interpolation and Boltzmann transport (18 atoms, 7 bands, 562 irreducible k-points): 15 s on 4 vCPUs (AMD EPYC).", "Together these used 22 vCPU-minutes."]}}